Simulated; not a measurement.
{"formula": "Sr8Al3", "space_group": "P-1", "property": "electric field gradients and quadrupole couplings", "method": {"name": "r²SCAN", "program": "dft", "known_error": "These runs use the DFT code's usual PAW data, as the ground state did."}, "notes": ["The gradients are for atoms at rest. Vzz is the tensor's principal value of largest size. A coupling is the size of eQVzz/h, for the isotope's tabulated quadrupole moment Q (Stone, IAEA, INDC(NDS)-0833, 2021). A site's number counts its element's sites in the structure's order.", "The gradients are those of the magnetic state, whose order, uneven filling of the orbitals or slight distortion can give a site a gradient or an asymmetry that the structure's symmetry forbids. Where it makes a site's atoms differ, the largest is given. An NQR line leaves out the hyperfine field of that order, which would split it."], "caution": "Some of these results are doubtful; see the notes after them.", "structure": {"cell": {"a": 10.168, "b": 10.207, "c": 10.291, "alpha": 98.98, "beta": 100.98, "gamma": 119.86}, "sites": [["Sr", "2i", 0.0322, 0.6999, 0.1476], ["Sr", "2i", 0.0501, 0.7155, 0.7968], ["Sr", "2i", 0.1716, 0.1211, 0.3893], ["Sr", "2i", 0.2017, 0.4923, 0.6095], ["Sr", "2i", 0.2756, 0.1514, 0.8009], ["Sr", "2i", 0.377, 0.4012, 0.1511], ["Sr", "2i", 0.4173, 0.7662, 0.3963], ["Sr", "2i", 0.4655, 0.0613, 0.17], ["Al", "1a", 0, 0, 0], ["Al", "1h", 0.5, 0.5, 0.5], ["Al", "2i", 0.1773, 0.8411, 0.5278], ["Al", "2i", 0.3272, 0.665, 0]], "relaxed_in": "r²SCAN", "starting_structure": "a guess, made by putting other elements into another crystal's structure, and relaxing or resizing it with learned potentials"}, "values": {"sites": {"Sr1": {"Vzz_1e21_V_per_m2": 2.23, "asymmetry": 0.92, "isotope": "87Sr", "quadrupole_coupling_size_MHz": 16.4, "highest_NQR_line_MHz": 2.54}, "Sr2": {"Vzz_1e21_V_per_m2": 3.82, "asymmetry": 0.99, "isotope": "87Sr", "quadrupole_coupling_size_MHz": 28.2, "highest_NQR_line_MHz": 4.3}, "Sr3": {"Vzz_1e21_V_per_m2": -2.63, "asymmetry": 0.33, "isotope": "87Sr", "quadrupole_coupling_size_MHz": 19.4, "highest_NQR_line_MHz": 3.2}, "Sr4": {"Vzz_1e21_V_per_m2": -2.64, "asymmetry": 0.34, "isotope": "87Sr", "quadrupole_coupling_size_MHz": 19.4, "highest_NQR_line_MHz": 3.21}, "Sr5": {"Vzz_1e21_V_per_m2": 3.64, "asymmetry": 0.6, "isotope": "87Sr", "quadrupole_coupling_size_MHz": 26.8, "highest_NQR_line_MHz": 4.34}, "Sr6": {"Vzz_1e21_V_per_m2": -2.54, "asymmetry": 0.82, "isotope": "87Sr", "quadrupole_coupling_size_MHz": 18.7, "highest_NQR_line_MHz": 2.95}, "Sr7": {"Vzz_1e21_V_per_m2": -2.49, "asymmetry": 0.33, "isotope": "87Sr", "quadrupole_coupling_size_MHz": 18.4, "highest_NQR_line_MHz": 3.04}, "Sr8": {"Vzz_1e21_V_per_m2": 2.6, "asymmetry": 0.46, "isotope": "87Sr", "quadrupole_coupling_size_MHz": 19.2, "highest_NQR_line_MHz": 3.14}, "Al1": {"Vzz_1e21_V_per_m2": 1.47, "asymmetry": 0.31, "Vzz_axis": "at 67° to its shortest bond (to Sr)", "isotope": "27Al", "quadrupole_coupling_size_MHz": 5.2, "highest_NQR_line_MHz": 1.53}, "Al2": {"Vzz_1e21_V_per_m2": 0.18, "asymmetry": 0.32, "Vzz_axis": "towards a neighbouring Sr", "isotope": "27Al", "quadrupole_coupling_size_MHz": 0.628, "highest_NQR_line_MHz": 0.185}, "Al3": {"Vzz_1e21_V_per_m2": 0.47, "asymmetry": 0.27, "Vzz_axis": "at 56° to its shortest bond (to Sr)", "isotope": "27Al", "quadrupole_coupling_size_MHz": 1.68, "highest_NQR_line_MHz": 0.496}, "Al4": {"Vzz_1e21_V_per_m2": -1.27, "asymmetry": 0.22, "Vzz_axis": "at 16° to its shortest bond (to Sr)", "isotope": "27Al", "quadrupole_coupling_size_MHz": 4.5, "highest_NQR_line_MHz": 1.34}}}, "ground_state": {"method": "r²SCAN", "program": "dft", "energy_above_hull_meV_per_atom": null, "magnetic_order": "antiferromagnetic"}, "notes_on_the_results": {"notes": ["By Löwdin's projections in the DFT code, Al1's p orbital along the axis of Vzz holds 0.83 electrons, and the two across it 0.92 each on average; Al3's p orbital along the axis of Vzz holds 0.87 electrons, and the two across it 0.89 each on average; Al4's p orbital along the axis of Vzz holds 0.95 electrons, and the two across it 0.87 each on average. These counts move charge from anions to cations, so they compare only between sites with like neighbours, and to about 0.03 electron. In our tests an imbalance of under 0.2 electron followed the gradient poorly.", "At Sr1, Sr2, Sr3, Sr4, Sr5, Sr6, Sr7 and Sr8, a coarser mesh of k-points may change the gradient by up to a quarter, or by 0.04 × 10²¹ V/m² where it is small.", "Where the asymmetry is near 1, Vzz's sign and axis say little.", "The remaining notes are on the crystal's structure and ground state.", "DFT often gives a metal weak moments that the real one lacks, so this one's may not be real.", "We don't give the energy above the hull, which is in doubt."]}, "run_times": {"this_property": ["r²SCAN single point with electric field gradients (44 atoms, 75 k-points, spin-polarised): 11 min on 16 vCPUs (Intel Xeon).", "r²SCAN single point with electric field gradients on a coarser k-mesh as a check (44 atoms, 32 k-points, spin-polarised): 4.5 min on 16 vCPUs (Intel Xeon).", "r²SCAN single point, 2 runs (44 atoms, 75 k-points, spin-polarised): 24 to 45 min each on 16 vCPUs (AMD EPYC).", "Together these used 23 vCPU-hours."]}}